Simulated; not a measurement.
{"formula": "FrCdAuS2", "space_group": "Cmme", "property": "Mössbauer parameters", "of": {"nucleus": "197Au"}, "method": {"name": "r²SCAN+rVV10", "program": "dft", "known_error": "Those of linear gold(I) were 11 to 38% too small, and those of square-planar gold(III) up to 1.9 mm/s off, most of all where the measured one is near zero."}, "notes": ["Spin–orbit coupling is left out, which can move the gradients at and beside Au. In our tests it moved some heavy elements' by next to nothing, and Bi's in Bi₂Se₃ by over half.", "The line was fitted to shifts from −1.47 to +2.45 mm/s, so one outside that range may be further off.", "The remaining notes are on the crystal's structure and ground state.", "Nearly all the compounds of Fr from which the hull is built are copies of like elements' compounds, so a missing competing phase is likelier than usual.", "The gap in r²SCAN+rVV10 is typically 20 to 30% too narrow, by our tests."], "values": {"sites": {"Au": {"isomer_shift_mm_per_s": null, "quadrupole_splitting_mm_per_s": -5.82, "Vzz_1e21_V_per_m2": -53.5, "asymmetry": 0.4, "Vzz_axis": "towards a neighbouring S"}}}, "structure": {"cell": {"a": 6.554, "b": 14.042, "c": 6.149}, "sites": [["Fr", "4g", 0, 0.25, 0.271], ["Cd", "4a", 0.25, 0, 0], ["Au", "4d", 0, 0, 0.5], ["S", "8m", 0, 0.1076, 0.7869]], "relaxed_in": "r²SCAN+rVV10", "starting_structure": "a guess, made by putting other elements into another crystal's structure, with its cell estimated from like compounds, by learned potentials and a fit to DFT's volumes"}, "ground_state": {"method": "r²SCAN+rVV10", "program": "dft", "energy_above_hull_meV_per_atom": 0, "magnetic_order": "none"}, "notes_on_the_results": {"notes": ["The parameters are for atoms at rest. Velocities are for the γ ray of 77.3 keV. The splitting has the sign of eQVzz, for the ground level's tabulated quadrupole moment Q of +547 mb (Stone, IAEA, INDC(NDS)-0833, 2021).", "At Au the isomer shift comes out as +2.65 mm/s.", "By Löwdin's projections in the DFT code, Au's d orbitals hold 9.70 electrons, and dxy + dx²−y² − (dxz + dyz)/2 − dz² is +0.24, with z along the axis of Vzz. These counts move charge from anions to cations, so they compare only between sites with like neighbours, and to about 0.03 electron. A positive imbalance makes Vzz more positive, but uneven p orbitals, which aren't counted, often outweigh it.", "The isomer shift is against a source in Pt, from the density at the nucleus by a straight line that is fitted to the measured shifts of 12 sites. It misses those by nearly a fifth of their range, so the shift isn't given as a value."]}, "run_times": {"this_property": ["r²SCAN+rVV10 single point with electric field gradients (10 atoms, 144 k-points): 45 s on 4 vCPUs (Intel Xeon).", "r²SCAN+rVV10 single point (10 atoms, 144 k-points): 43 s on 4 vCPUs (Intel Xeon).", "Together these used 5.9 vCPU-minutes."]}}